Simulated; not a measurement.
{"formula": "MgCu4Sn", "space_group": "F-43m", "property": "optical response and colour of a metal", "method": {"name": "r²SCAN", "program": "dft", "known_error": "In our tests on 21 metals, its reflectance near 633 nm missed the measured one by 4 percentage points in the median, but by 19 to 28 in copper, TiN and AuAl₂, and in an earlier test by 38 in VN."}, "notes": ["The spectrum is that of independent particles, without local fields or spin–orbit coupling. The free electrons' damping isn't calculated, but taken as 0.1 eV. The transitions between bands are smeared by 0.1 eV, and their lifetimes, which would smooth peaks and dips, are left out.", "A reflectance is a flat surface's at normal incidence, and the colour is that of its mirror reflection in daylight. They and ε are means over polarisations. The film is free-standing and has that mean ε, and the sunlight is AM1.5G. The sphere is far smaller than the wavelength, and a value for a range is a mean over photon energy.", "r²SCAN puts the filled d bands of Cu too high, so any transitions from them begin too low, in a true metal by some tenths of an eV.", "The lowest plasmon is taken as the first energy at which ε₁ rises through zero with an ε₂ under 2, or under 5 if that zero is sharp. The strongest peak of energy loss can lie far higher. Over 8 eV ε₁ often grazes zero, so the plasmon can be many eV wide, and another zero could have counted. Its energy hasn't been tested against measurement."], "values": {"unscreened_plasma_energy_of_free_electrons_eV": 4.27, "lowest_plasmon_eV": 13.67, "interband_onset_eV": 0.61, "reflectance_percent": {"450 nm": 67, "550 nm": 73, "633 nm": 76, "650 nm": 77}, "permittivity_at_633_nm": {"ε1": -26, "ε2": 36}, "interband_ε2": {"0.5 eV": 0.03, "0.75 eV": 12, "1 eV": 37, "1.25 eV": 40, "1.5 eV": 78, "2 eV": 33, "3 eV": 12, "5 eV": 6.7}, "plasmonic_quality_−ε1/ε2_at_633_nm": 0.72, "colour_CIELAB": {"L*": 89, "a*": -1, "b*": 5, "C*": 5}, "sunlight_absorbed_by_an_opaque_piece_percent": 33, "daylight_through_a_10_nm_film_percent": 14, "absorption_of_a_small_sphere_in_water_um2_per_um3": {"400 to 700 nm": 12, "700 to 1350 nm": 1.7}, "mean_interband_ε2_from_800_to_2500_nm": 34}, "structure": {"cell": {"a": 6.989}, "sites": [["Mg", "4a", 0, 0, 0], ["Cu", "16e", 0.6255, 0.6255, 0.6255], ["Sn", "4c", 0.25, 0.25, 0.25]], "relaxed_in": "r²SCAN", "starting_structure": "a calculated one from the Materials Project"}, "ground_state": {"method": "r²SCAN", "program": "dft", "energy_above_hull_meV_per_atom": 0, "magnetic_order": "none"}, "notes_on_the_results": {"notes": ["The mean ε₁ first rises through zero at 0.58 eV, but with an ε₂ of 9.4 that is too damped to count as a plasmon. The lowest zero that is sharp, or has little loss, is the plasmon at 13.67 eV.", "Up to 8 eV, the mean ε₂ of the transitions between bands has a local peak of 83 at 1.6 eV. It first reaches 1 at 0.61 eV. A clear window, in which it stays under 1 just above the plasmon, is looked for only where the plasmon lies under 5 eV.", "Between 0.5 and 5 eV, a small sphere of it in water absorbs with its most prominent peak at 0.57 eV, where its cross-section for each volume is 6.2 μm² per μm³ and ε is −3.5 + 9.9i. By 5 eV that cross-section has risen further, to 79. The sphere's plasmon needs ε₁ near −3.5 and a small ε₂."]}, "run_times": {"this_property": ["r²SCAN single point with independent-particle optics (6 atoms, 9×9×9 k-mesh, 27 empty bands): 4.6 min on 4 vCPUs (AMD EPYC)."]}}